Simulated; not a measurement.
{"formula": "Al2AmSi2O8", "space_group": "P-3c1", "property": "effective masses", "method": {"name": "r²SCAN without spin–orbit coupling or phonons, as the bare bands' conductivity masses, averaged over each edge's carriers at 300 K", "program": "The DFT code and BoltzTraP2 26.3.1"}, "notes": ["A carrier's mass is the harmonic mean over directions.", "The distance to the next band is the least at one k-point, among the states within 0.1 eV of the edge.", "A density-of-states mass is that of one band with both spins which would hold as many carriers.", "The moments are held in their order, which a real crystal may have lost at 300 K. Another order, even of nearly the same energy, can halve or double a heavy mass.", "Values are capped at 50 mₑ. A heavier mass is only rough, and the interpolation's noise can make it far too light.", "In reality an actinide's 5f bands are much changed by spin–orbit coupling and by correlation, which are left out, so the figures for any edge that is made of them are only a rough guide.", "The remaining notes are on the crystal's structure and ground state.", "Nearly all the compounds of Am from which the hull is built are copies of like elements' compounds, so a missing competing phase is likelier than usual.", "A partly filled 5f shell has several states in r²SCAN, and a calculation can end in one that is up to 0.1 eV per atom above the lowest, with another gap and another ranking of the magnetic orders. In our tests against measurement, r²SCAN bound trivalent americium too weakly, by about 0.8 eV for each Am atom, and tetravalent by 0.4. So it can make americium divalent where it really isn't.", "The ground state's moments on americium are the spins alone, without the orbital moments that spin–orbit coupling brings. In trivalent americium, the usual kind, the orbital moment cancels the spin, so americium may really have no moment.", "r²SCAN puts the filled 5f levels of americium too high and the empty ones too low, so the real gap may be much wider than r²SCAN's, as it was by 1.5 to 2 eV in our tests of three dioxides.", "With spin–orbit coupling a gap in r²SCAN is usually too narrow, so it needn't be nearer the real one than the gap without.", "r²SCAN can choose the wrong magnetic order, or give one to a crystal that really has none."], "caution": "Some of these results are doubtful; see the notes after them.", "values": {"electron_mass_mₑ": 0.45, "electron_masses_by_direction_mₑ": {"in the ab plane": 0.44, "along c": 0.48}, "electron_density_of_states_mass_mₑ": 0.28, "effective_density_of_conduction_states_at_300_K_per_cm3": 3.7e+18, "conduction_bottom_at": "Γ", "distance_to_the_next_conduction_band_of_its_spin_eV": 0.56, "distance_to_the_conduction_bottom_of_the_other_spin_eV": 0.26, "hole_mass_mₑ": "over 50", "hole_masses_by_direction_mₑ": {"in the ab plane": "over 50", "along c": "over 50"}, "hole_density_of_states_mass_mₑ": 33, "effective_density_of_valence_states_at_300_K_per_cm3": 4.7e+21, "valence_top_at": "M", "distance_to_the_next_valence_band_of_its_spin_eV": 0.0, "distance_to_the_valence_top_of_the_other_spin_eV": "over 3"}, "structure": {"cell": {"a": 5.22, "c": 15.267}, "sites": [["Al", "4d", "1/3", "2/3", 0.1449], ["Am", "2b", 0, 0, 0], ["Si", "4d", "1/3", "2/3", 0.3603], ["O", "4d", "1/3", "2/3", 0.2564], ["O", "12g", 0.0122, 0.4152, 0.3989]], "relaxed_in": "r²SCAN", "starting_structure": "a guess, made by putting other elements into another crystal's structure, with its cell estimated from like compounds, by learned potentials and a fit to DFT's volumes"}, "ground_state": {"method": "r²SCAN", "program": "dft", "energy_above_hull_meV_per_atom": 1, "magnetic_order": "ferromagnetic", "kind_of_order_is_decided_in_this_method": false}, "notes_on_the_results": {"notes": ["Spin–orbit coupling, which is left out, takes much of r²SCAN's gap, so the real masses may be far from these, and even several times lighter.", "Holes, whose edge lies at M: 54 mₑ in the ab plane and 1700 along c, with a harmonic mean of 80. Their density-of-states mass, that of one band with both spins which would hold as many carriers as all their valleys do, is 32.8 mₑ. Two bands of one spin meet at the edge, to within 5 meV. The other spin's edge lies about 4.64 eV lower.", "The gap of these bands, 0.41 eV, is well under HSE06's, 1.93, so their edges may be other states than the real ones, or have other shapes.", "A check of the slopes at some points suggests that the interpolation makes the holes about 9% too heavy.", "The remaining notes are on the crystal's structure and ground state.", "The magnetic order is undecided, since the lowest states are too close to rank with confidence.", "The gap depends on the order: in r²SCAN and on the same k-points, another state, with opposed spins and no net moment, has a gap that is 0.11 eV wider."], "on_the_method": {"known_error": "We have no test on magnets or on bands as narrow as its holes', whose masses depend strongly on the functional, and whose real carriers often hop as small polarons."}}, "run_times": {"this_property": ["r²SCAN single point with band energies, 6 runs (26 atoms, 196 k-points, spin-polarised): from 64 s (bands at 25 k-points) to 3.4 min (bands at 320 k-points) on 16 vCPUs (Intel Xeon), summing to 12 min.", "BoltzTraP2, band interpolation and Boltzmann transport (26 atoms, 17 bands, 143 irreducible k-points): 18 s on 4 vCPUs (AMD EPYC).", "Together these used 3.1 vCPU-hours."]}}